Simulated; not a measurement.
{"formula": "Pr2Ni3Ge5", "space_group": "Ibam", "property": "orbital make-up of the electronic states", "method": {"name": "r²SCAN, with Löwdin's projections of the states", "program": "our DFT code", "known_error": "In our tests on 61 crystals, our DFT code and VASP agreed within 0.05 eV on a centre and 1 point on a share nine times in ten, but another choice of orbitals often changes a share by 10 to 60% of itself, and typically moves a centre by 0.1 eV, or by 0.3 for an early metal's d and 0.7 for a metal's p."}, "notes": ["Our DFT code projects the states on free atoms' orbitals, made orthogonal by Löwdin's method, and our own script averages over energy, so counts and shares are approximate.", "A shell's centre is the mean energy of the middle 80% of its filled states, over all its element's atoms, and its marks are the means around their 10% and 90% points. Its count includes its share of the bonds, so a formally empty shell has one too.", "Energies are from the Fermi level, and states are counted down to −12 eV, or −17 for Pr 5d, Ge 4s and Ge 4p. A shell may have gaps between its marks, so its centre is a mean and needn't be a level. Weight in a distant band can pull a mark far out, and the centre too.", "Densities of states are of both spins, and are converged to about 5%, except beside narrow peaks and in dips. Those at the Fermi level are averaged over about 0.1 eV, so beside a steep edge they take in its tail.", "The rest of the states lies in shells that aren't named, such as most elements' outer s, or in no orbital, as between the atoms. Most metals' empty p shells aren't projected on, so their neighbours' counts and shares take in part of that weight.", "The d shell of Pr is wide enough to take in part of the neighbours' states, so its weight in the filled states and at the Fermi level can be too high.", "The remaining notes are on the crystal's structure and ground state.", "Pr is calculated as trivalent, with its 4f electrons held in the core, so their moment and levels are left out. Its PAW file is pslibrary's, regenerated with an added f projector that was set by agreement with VASP."], "values": {"filled_shells": {"Pr 5d": {"electrons_per_atom": 2.4, "centre_eV": -3.06, "lower_mark_eV": -8.7, "upper_mark_eV": -0.7}, "Ni 3d": {"electrons_per_atom": 8.9, "centre_eV": -2.31, "lower_mark_eV": -3.7, "upper_mark_eV": -1.2}, "Ge 4s": {"electrons_per_atom": 1.4, "centre_eV": -9.1, "lower_mark_eV": -11.6, "upper_mark_eV": -4.5}, "Ge 4p": {"electrons_per_atom": 2.8, "centre_eV": -3.65, "lower_mark_eV": -7.6, "upper_mark_eV": -1.2}}, "states_at_the_fermi_level_per_eV_per_atom": 0.3, "mean_states_per_eV_per_atom_in_ranges_from_the_fermi_level": {"−1.5 to 0 eV": 0.53, "−0.3 to 0 eV": 0.28, "0 to 0.3 eV": 0.35, "0 to 1.5 eV": 0.37}, "shares_at_the_fermi_level_percent": {"Ni 3d": 38, "Ge 4p": 30, "Pr 5d": 19, "Ge 4s": 7, "the rest": 5}, "states_at_the_fermi_level_per_eV_per_atom_of_its_element": {"Pr 5d": 0.29, "Ni 3d": 0.39, "Ge 4s": 0.043, "Ge 4p": 0.18}}, "structure": {"cell": {"a": 9.787, "b": 11.806, "c": 5.979}, "sites": [["Pr", "8j", 0.2388, 0.3684, 0], ["Ni", "4a", 0, 0, 0.25], ["Ni", "8j", 0.1092, 0.6334, 0], ["Ge", "4b", 0.5, 0, 0.25], ["Ge", "8g", 0, 0.2379, 0.25], ["Ge", "8j", 0.1513, 0.1032, 0]], "relaxed_in": "r²SCAN", "starting_structure": "a calculated one from the Materials Project"}, "ground_state": {"method": "r²SCAN", "program": "our DFT code", "energy_above_hull_meV_per_atom": 12, "magnetic_order_without_4f_moments": "none"}, "notes_on_the_results": {"notes": ["Within 1.5 eV of the Fermi level the density of states, per eV and atom and averaged over about 0.1 eV, is highest (0.96) at the lower end of that range. Within 1.5 eV of the Fermi level it is lowest (0.26) at +0.55 eV."]}, "run_times": {"this_property": ["Our DFT code, r²SCAN single point with density of states (20 atoms, 7×7×7 k-mesh, 13×13×13 k-mesh for the density of states): 3.3 min on 16 vCPUs (AMD EPYC)."]}}